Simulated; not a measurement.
{"formula": "SnS", "space_group": "Fm-3m", "property": "optical response and colour of a metal", "method": {"name": "r²SCAN", "program": "dft", "known_error": "In our tests on 21 metals, its reflectance near 633 nm missed the measured one by 4 percentage points in the median, but by 19 to 28 in copper, TiN and AuAl₂, and in an earlier test by 38 in VN."}, "notes": ["The spectrum is that of independent particles, without local fields or spin–orbit coupling. The free electrons' damping isn't calculated, but taken as 0.1 eV. The transitions between bands are smeared by 0.1 eV, and their lifetimes, which would smooth peaks and dips, are left out.", "A reflectance is a flat surface's at normal incidence, and the colour is that of its mirror reflection in daylight. They and ε are means over polarisations. The film is free-standing and has that mean ε, and the sunlight is AM1.5G. The sphere is far smaller than the wavelength, and a value for a range is a mean over photon energy.", "The remaining notes are on the crystal's structure and ground state.", "The ground state's two gaps alone don't show whether spin–orbit coupling has inverted the bands."], "caution": "Some of these results are doubtful; see the notes after them.", "structure": {"cell": {"a": 5.811}, "sites": [["Sn", "4a", 0, 0, 0], ["S", "4b", 0.5, 0.5, 0.5]], "relaxed_in": "r²SCAN", "starting_structure": "a calculated one from the Materials Project"}, "values": {"unscreened_plasma_energy_of_free_electrons_eV": null, "lowest_plasmon_eV": null, "interband_onset_eV": null, "reflectance_percent": {"450 nm": 58, "550 nm": 56, "633 nm": 52, "650 nm": 52}, "permittivity_at_633_nm": {"ε1": 20, "ε2": 24}, "interband_ε2": {"0.5 eV": 16, "0.75 eV": 13, "1 eV": 13, "1.25 eV": 16, "1.5 eV": 19, "2 eV": 25, "3 eV": 26, "5 eV": 6.4}, "colour_CIELAB": {"L*": 79, "a*": -1, "b*": -3, "C*": 3}, "sunlight_absorbed_by_an_opaque_piece_percent": 48, "daylight_through_a_10_nm_film_percent": 14, "absorption_of_a_small_sphere_in_water_um2_per_um3": {"400 to 700 nm": 7.9, "700 to 1350 nm": 2.4}, "mean_interband_ε2_from_800_to_2500_nm": 15}, "ground_state": {"method": "r²SCAN", "program": "dft", "energy_above_hull_meV_per_atom": 96, "magnetic_order": "none"}, "notes_on_the_results": {"notes": ["In this method it is a semimetal, whose few free carriers depend on how the Fermi level is smeared. Their plasma energy comes out about 0.5 eV, which is too rough to count as a value, and the plasmon gets none either.", "Up to 8 eV, the mean ε₂ of the transitions between bands has local peaks of 30 at 2.4 eV and 5.5 at 7.7 eV. It is already over 1 at 0.3 eV, the lowest energy that is looked at, so no onset is given.", "The absorption of a small sphere of it in water has no strong, clear peak between 0.5 and 5 eV, but rises to 78 μm² per μm³ by 5 eV. The sphere's plasmon needs ε₁ near −3.5 and a small ε₂.", "The remaining notes are on the crystal's structure and ground state.", "The crystal lies 96 meV per atom above another structure of this formula, a measured one (COD 8104281) in space group Pnma.", "The ground state's bands, in r²SCAN, touch or overlap only slightly, and that functional can close a real gap."]}, "run_times": {"this_property": ["r²SCAN single point with independent-particle optics (2 atoms, 9×9×9 k-mesh, 15 empty bands): 19 s on 4 vCPUs (Intel Xeon)."]}}